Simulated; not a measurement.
{"formula": "Sr2Ga2Sn3", "space_group": "Cmcm", "property": "plasma frequency and Fermi velocity", "method": {"name": "r²SCAN", "program": "The DFT code and BoltzTraP2 26.3.1", "known_error": "In our tests on 28 metals, its plasma frequencies missed the measured ones by 13% in the median and were mostly too high, most of all in the magnets Fe and FeSn, at 1.7 and 2.6 times the measured."}, "notes": ["BoltzTraP2 interpolated the bands from 4665 irreducible k-points. The sums over the Fermi surface are at 300 K, without spin–orbit coupling. The plasma frequency is Drude's, unscreened. All electrons are taken to have one mean free path λ, which isn't calculated. Correlations that make electrons heavier are left out."], "values": {"plasma_frequency_eV": 3.86, "rms_fermi_velocity_1e5_m_per_s": 6.34, "resistivity_times_mean_free_path_1e-16_ohm_m2": 22.6, "lowest_plasma_frequency_eV": 3.25, "highest_plasma_frequency_eV": 4.2, "resistivity_times_mean_free_path_along_best_axis_1e-16_ohm_m2": 17.7, "resistivity_times_mean_free_path_along_worst_axis_1e-16_ohm_m2": 29.7}, "structure": {"cell": {"a": 4.999, "b": 21.186, "c": 7.557}, "sites": [["Sr", "4c", 0, 0.0445, 0.25], ["Sr", "4c", 0, 0.8394, 0.25], ["Ga", "8f", 0, 0.3054, 0.5518], ["Sn", "4c", 0, 0.2152, 0.25], ["Sn", "8f", 0, 0.433, 0.0603]], "relaxed_in": "r²SCAN", "starting_structure": "a calculated one from the Alexandria database"}, "ground_state": {"method": "r²SCAN", "program": "dft", "energy_above_hull_meV_per_atom": 116, "magnetic_order": "none"}, "notes_on_the_results": {"notes": ["The plasma frequency is 4.20 eV along c, 4.07 along a and 3.25 along b, with a root mean square of 3.86. On their own k-mesh, these sums have 0.41 states per eV and atom at the Fermi level.", "The resistivity times λ is 17.7 × 10⁻¹⁶ Ω m² along c, 23.5 along a and 29.7 along b, with a harmonic mean of 22.6.", "The remaining notes are on the crystal's structure and ground state.", "Another structure of this formula, one from Alexandria in space group C2/m, lies 60 meV per atom below the crystal."]}, "run_times": {"this_property": ["r²SCAN single point with band energies, 13 runs (14 atoms, 120 k-points): from 13 s (bands at 42 k-points) to 4.7 min (bands at 1,708 k-points) on 16 vCPUs, summing to 17 min.", "BoltzTraP2, band interpolation and Boltzmann transport, 5 runs (14 atoms): from 4 s (5 bands, 42 irreducible k-points) to 23 s (8 bands, 1,708 irreducible k-points) on 4 vCPUs (AMD EPYC), summing to 47 s.", "BoltzTraP2, band interpolation and Boltzmann transport (14 atoms, 8 bands, 4,665 irreducible k-points): 89 s on 32 vCPUs (AMD EPYC).", "Together these used 5.4 vCPU-hours."]}}